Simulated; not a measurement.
{"formula": "Sr2YZrAs4", "space_group": "P2/m", "property": "plasma frequency and Fermi velocity", "method": {"name": "r²SCAN+rVV10", "program": "The DFT code and BoltzTraP2 26.3.1", "known_error": "In our tests on 28 metals, its plasma frequencies missed the measured ones by 13% in the median and were mostly too high, most of all in the magnets Fe and FeSn, at 1.7 and 2.6 times the measured."}, "notes": ["BoltzTraP2 interpolated the bands from 285 irreducible k-points. The sums over the Fermi surface are at 300 K, without spin–orbit coupling. The plasma frequency is Drude's, unscreened. All electrons are taken to have one mean free path λ, which isn't calculated. Correlations that make electrons heavier are left out."], "values": {"plasma_frequency_eV": 2.78, "rms_fermi_velocity_1e5_m_per_s": 4.71, "resistivity_times_mean_free_path_1e-16_ohm_m2": 31.9, "lowest_plasma_frequency_eV": 2.19, "highest_plasma_frequency_eV": 3.06, "resistivity_times_mean_free_path_along_best_axis_1e-16_ohm_m2": 26.5, "resistivity_times_mean_free_path_along_worst_axis_1e-16_ohm_m2": 51.5}, "structure": {"cell": {"a": 7.154, "b": 4.114, "c": 7.472, "beta": 108.4}, "sites": [["Sr", "1a", 0, 0, 0], ["Sr", "1e", 0.5, 0.5, 0], ["Y", "1f", 0, 0.5, 0.5], ["Zr", "1g", 0.5, 0, 0.5], ["As", "2m", 0.2519, 0, 0.7196], ["As", "2n", 0.2722, 0.5, 0.285]], "relaxed_in": "r²SCAN+rVV10", "starting_structure": "a calculated one from the Alexandria database"}, "ground_state": {"method": "r²SCAN+rVV10", "program": "dft", "energy_above_hull_meV_per_atom": 62, "magnetic_order": "none"}, "notes_on_the_results": {"notes": ["The plasma frequency is 3.06 eV at 2° from a, 3.02 along b and 2.19 at 2° from the normal to the ab plane, with a root mean square of 2.78. On their own k-mesh, these sums have 0.35 states per eV and atom at the Fermi level.", "The resistivity times λ is 26.5 × 10⁻¹⁶ Ω m² along b, 27.0 at 3° from a and 51.5 at 3° from the normal to the ab plane, with a harmonic mean of 31.9."]}, "run_times": {"this_property": ["r²SCAN+rVV10 single point with band energies, 3 runs (8 atoms, 240 k-points): from 12 s (bands at 110 k-points) to 15 s (bands at 320 k-points) on 16 vCPUs (AMD EPYC), summing to 39 s.", "BoltzTraP2, band interpolation and Boltzmann transport, 2 runs (8 atoms, 5 bands): 4 s (110 irreducible k-points) and 5 s (285 irreducible k-points) on 4 vCPUs (AMD EPYC).", "Together these used 11 vCPU-minutes."]}}